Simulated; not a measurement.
{"material": "Sr on AlGaAs₂(110)", "family": "semiconductors under one contact", "design": {"semiconductor": "AlGaAs2", "face": "(110)", "contact": "Sr"}, "name": "Sr on AlGaAs₂(110)", "semiconductor": "AlGaAs2", "semiconductor_face": "(110)", "contact": "Sr", "contact_structure": "fcc", "contact_space_group": "Fm-3m", "spin": "none, so any magnetic order is left out", "terminating_element": null, "segregated_element": null, "method": "Periodic cells of alternating semiconductor and contact, each with two interfaces and its own orientation of the contact, which takes the strain. The learned potential PET-MAD chose each cell's endings and arrangement. Our DFT code then relaxed all but the semiconductor's middle in r²SCAN (PAW, 480 eV). A barrier joins r²SCAN's Fermi level to the bulk's HSE06 band edges through the electrostatic potential in that middle, with spin–orbit coupling in the valence edge. It and the interface energy are means of the cell's two interfaces. The interface energy is against the bulk semiconductor and the strained contact, whose strain energy is the learned potential's, at the chemical potentials given, which are in the middle of any range that is left free, and against the pure element for any added atoms. That with no reservoir has each cell at the potentials that favour it least, of those that the two crystals allow with the difference between the two mixed elements held as given. A relaxation has settled once its forces are under 0.12 eV/Å and the next step promises under 0.03 eV, or once they are under 0.35 eV/Å and two steps have gained under 0.03 eV.", "check_against_measurements": {"summary": "The calculated electron barriers were compared with 84 published values, for cleanly laid metals and a few silicides on 16 semiconductors, and their difference between two semiconductors under one contact was 0.42 eV off (root mean square), or 0.38 eV without two partly finished cases. Diamond, SiC, GaN and ZnO were then set aside, as their barriers had been 0.6 to 1.2 eV off in separate checks of changing the contact, and on the other eleven it was 0.30 eV off, against 0.58 eV for predicting none, with barriers that were 0.16 eV too low on average, and nearly 0.4 eV on ZnS, ZnTe and CdTe. The difference between two contacts on one III–V crystal was worse than predicting none, and so was that between two nitrides or other such compounds on Si or Ge. On Ge, counting a later comparison, six of the seven contacts that were calculated under 0.35 eV measure 0.49 to 0.60. The ordered alloys, InAs, GaSb, AlSb, AlP, BP, BAs, BeTe, CdSe, the polar faces of CdS, compound contacts on any of these but Si and Ge, hole barriers, interface energies and the effect of changing the face are unchecked.", "properties": {"electron barrier": {"bar": "missed, with an error in a change of 0.42 eV, against a bar of 0.40 and 1.50 for predicting no change, once two partly finished cases are counted", "least_change_taken_as_resolved": "0.45 eV"}}, "failed": {"a barrier's change between two contacts on one III–V crystal": "an error in a change of 0.22 eV, against a bar of 0.40 and 0.17 for predicting no change", "a barrier's change between two nitrides or other such compounds on Si or Ge": "an error in a change of 0.36 eV, against a bar of 0.40 and 0.26 for predicting no change"}}, "notes": ["arsenic's chemical potential is against its layers as r²SCAN relaxed them, which lie much further apart than in grey arsenic", "every interface is clean and at 0 K; the search lets the outer 3 to 4 Å of each crystal mix, which for a reactive metal can take up most or all of the contact, as that may be only 11 Å thick", "the search is short and can miss the lowest arrangement, and the barriers have no image lowering or band bending", "the k-mesh is shifted to leave out the zone's centre, so states at a band's very edge aren't sampled; a negative barrier means that the Fermi level lies in the band, and its size is rough", "VASP supplied the band edges' small steps from the k-mesh to the true extrema, and the spin–orbit shift", "the two mixed elements' chemical potentials differ as the energies of formation of AlAs and GaAs do, or as nearly as the contact allows", "AlGaAs₂ is an ordered crystal, which stands for the alloy with equal parts", "a parent compound's calculated gap is 0.2 to 0.4 eV too narrow, so this crystal's is probably narrower than the real alloy's"], "caution": "Some of these results are doubtful; see the notes after them.", "electron_barrier_eV": 0.67, "hole_barrier_eV": 1.07, "hse06_band_gap_eV": 1.74, "interface_energy_J_per_m2": -1.99, "interface_energy_with_no_reservoir_J_per_m2": -1.8, "values_are": "means over the cells", "cells_without_a_result": 0, "barrier_standard_error_eV": 0.14, "barrier_standard_error_is": "from the 0.14 eV by which such a contact's cells usually scatter", "chemical_potentials_against_the_elements_eV": {"Al": -0.79, "Ga": -0.45, "As": -0.45, "Sr": 0.0}, "cells": [{"contact_face": "(100)", "contact_strains_percent": [4.1, -2.1], "area_angstrom2": 113.8, "formula": "Al35As76Ga35Sr30", "electron_barrier_eV": 0.67, "hole_barrier_eV": 1.07, "interface_energy_J_per_m2": -1.99, "k_mesh": [4, 2, 1], "largest_force_eV_per_angstrom": 0.059, "relaxation_settled": true, "thickest_mixed_layer_angstrom": 5.3, "contact_atoms": 30, "contact_atoms_over_3.6_angstrom_from_the_semiconductors": 0, "structure_from_the_learned_potential": {"lattice_angstrom": [[-8.029, 5.667, 0.0], [-4.015, -11.333, 0.0], [1.726, -7.128, 40.989]], "species": ["As", "As", "As", "As", "As", "Sr", "Sr", "Sr", "Ga", "Sr", "Ga", "As", "Ga", "As", "Sr", "Sr", "Al", "Al", "Al", "Al", "As", "As", "As", "As", "Al", "As", "As", "As", "As", "As", "Ga", "Ga", "Ga", "Ga", "Ga", "Al", "Al", "Al", "Al", "Al", "As", "As", "As", "As", "As", "Ga", "As", "Ga", "As", "Ga", "As", "Ga", "As", "Ga", "As", "Al", "Al", "Al", "Al", "Al", "As", "As", "As", "As", "As", "Ga", "As", "Ga", "As", "Ga", "As", "Ga", "As", "Ga", "As", "Al", "Al", "Al", "Al", "Al", "As", "As", "As", "As", "As", "Ga", "As", "Ga", "As", "Ga", "As", "Ga", "As", "Ga", "As", "Al", "Al", "Al", "Al", "Al", "As", "As", "As", "As", "As", "Ga", "As", "Ga", "As", "Ga", "As", "Ga", "As", "Ga", "As", "As", "As", "As", "As", "As", "Al", "Al", "Al", "Al", "Al", "Ga", "Ga", "Ga", "Ga", "Ga", "As", "As", "As", "As", "As", "Al", "Al", "Al", "As", "As", "As", "Al", "As", "Al", "Sr", "As", "Sr", "Sr", "Sr", "Sr", "Sr", "Ga", "As", "As", "As", "As", "Ga", "Sr", "Sr", "Sr", "Sr", "Sr", "Sr", "As", "Sr", "Sr", "Sr", "Sr", "Sr", "Sr", "Sr", "Sr", "Sr", "Sr", "Sr", "Sr"], "cartesian_positions_angstrom": [[-7.833, -2.487, -18.11], [-6.235, -6.93, -17.933], [-6.686, 3.446, -17.368], [-2.395, -4.943, -16.123], [-2.272, 0.417, -15.806], [-4.93, -0.922, -14.812], [-8.701, -2.215, -15.02], [-6.494, -7.498, -14.906], [-6.426, 1.88, -14.958], [-7.31, 5.42, -14.85], [-8.849, 1.68, -14.353], [-6.09, -3.996, -14.224], [-8.42, -5.091, -13.869], [-3.852, -8.472, -13.517], [-3.476, -5.377, -13.144], [-2.09, 0.667, -12.823], [-5.895, 2.872, -12.451], [-9.703, -3.369, -12.249], [-1.758, -2.862, -12.118], [-6.132, -2.815, -12.042], [-8.118, -1.323, -12.211], [-7.804, -6.996, -12.138], [-3.956, -1.534, -12.029], [-7.899, 4.359, -12.024], [-5.265, -7.744, -11.507], [-6.02, 1.459, -10.275], [-2.096, -4.382, -10.146], [-6.063, -4.214, -10.012], [-1.901, 1.548, -9.996], [-10.003, -4.267, -10.001], [-8.038, -0.025, -10.133], [-4.046, 0.0, -10.054], [-8.01, -5.695, -10.006], [-4.227, -5.852, -10.044], [-7.96, 5.644, -9.944], [-2.048, -2.91, -8.099], [-6.03, 2.766, -8.116], [-6.02, -2.801, -8.012], [-9.99, -2.811, -8.018], [-6.017, -8.464, -7.949], [-3.993, -1.404, -8.04], [-8.052, -7.124, -8.022], [-8.005, -1.382, -8.06], [-8.049, 4.171, -8.015], [-3.997, -7.097, -7.975], [-8.029, -5.667, -6.022], [-6.022, 1.422, -6.022], [-8.029, 0.0, -6.022], [-10.037, -4.245, -6.022], [-4.015, -5.667, -6.022], [-6.022, -9.911, -6.022], [-4.015, 0.0, -6.022], [-6.022, -4.245, -6.022], [0.0, 0.0, -6.022], [-2.007, -4.245, -6.022], [-6.022, 2.833, -4.015], [-10.037, -2.833, -4.015], [-6.022, -8.5, -4.015], [-6.022, -2.833, -4.015], [-2.007, -2.833, -4.015], [-8.029, -7.089, -4.015], [-8.029, -1.422, -4.015], [-4.015, -7.089, -4.015], [-4.015, -1.422, -4.015], [-8.029, 4.245, -4.015], [-8.029, -5.667, -2.007], [-6.022, 1.422, -2.007], [-8.029, 0.0, -2.007], [-10.037, -4.245, -2.007], [-4.015, -5.667, -2.007], [-6.022, -9.911, -2.007], [-4.015, 0.0, -2.007], [-6.022, -4.245, -2.007], [0.0, 0.0, -2.007], [-2.007, -4.245, -2.007], [-6.022, 2.833, 0.0], [-10.037, -2.833, 0.0], [-6.022, -8.5, 0.0], [-6.022, -2.833, 0.0], [-2.007, -2.833, 0.0], [-8.029, -7.089, 0.0], [-8.029, -1.422, 0.0], [-4.015, -7.089, 0.0], [-4.015, -1.422, 0.0], [-8.029, 4.245, 0.0], [-8.029, -5.667, 2.007], [-6.022, 1.422, 2.007], [-8.029, 0.0, 2.007], [-10.037, -4.245, 2.007], [-4.015, -5.667, 2.007], [-6.022, -9.911, 2.007], [-4.015, 0.0, 2.007], [-6.022, -4.245, 2.007], [0.0, 0.0, 2.007], [-2.007, -4.245, 2.007], [-6.022, 2.833, 4.015], [-10.037, -2.833, 4.015], [-6.022, -8.5, 4.015], [-6.022, -2.833, 4.015], [-2.007, -2.833, 4.015], [-8.029, -7.089, 4.015], [-8.029, -1.422, 4.015], [-4.015, -7.089, 4.015], [-4.015, -1.422, 4.015], [-8.029, 4.245, 4.015], [-8.029, -5.667, 6.022], [-6.022, 1.422, 6.022], [-8.029, 0.0, 6.022], [-10.037, -4.245, 6.022], [-4.015, -5.667, 6.022], [-6.022, -9.911, 6.022], [-4.015, 0.0, 6.022], [-6.022, -4.245, 6.022], [0.0, 0.0, 6.022], [-2.007, -4.245, 6.022], [-8.047, -1.452, 7.964], [-8.045, -7.148, 8.005], [-4.051, -7.103, 8.022], [-8.006, 4.266, 8.044], [-3.982, -1.397, 8.085], [-5.996, -2.788, 7.967], [-10.056, -2.858, 8.026], [-1.973, -2.822, 8.044], [-6.043, -8.56, 8.093], [-6.054, 2.781, 8.068], [-3.974, -5.568, 9.91], [-7.993, -5.686, 9.935], [-8.049, -0.222, 10.061], [-8.09, 5.594, 10.107], [-4.091, -0.045, 10.167], [-6.08, -4.149, 10.013], [-2.032, 1.388, 10.209], [-1.943, -4.247, 10.088], [-10.002, -4.239, 10.11], [-6.098, 1.372, 10.117], [-9.483, -2.145, 11.442], [-6.652, -2.099, 11.429], [-5.746, -8.393, 12.146], [-3.766, -6.935, 11.934], [-7.861, -6.965, 12.026], [-8.088, 4.201, 12.13], [-2.09, -2.999, 12.236], [-4.354, -1.46, 12.247], [-6.046, 2.673, 12.251], [-5.413, -4.561, 13.106], [-8.099, -2.721, 13.487], [-10.094, -5.121, 13.277], [-2.165, -0.516, 14.168], [-6.77, 0.02, 14.296], [-8.023, -8.066, 14.675], [-2.695, -6.996, 14.701], [-1.77, -3.97, 14.749], [-5.091, -9.048, 14.718], [-4.378, -4.585, 16.066], [-8.99, 3.34, 16.58], [-8.942, -5.98, 16.732], [-2.961, 1.323, 16.832], [-3.935, -1.698, 17.286], [-9.776, 0.571, 17.734], [-7.366, -3.441, 16.456], [-5.805, -7.004, 17.345], [-11.89, -5.156, 17.048], [-6.134, 2.409, 17.416], [-6.898, -0.635, 17.491], [-4.902, -4.088, 20.518], [-11.746, -2.89, 20.837], [-8.836, -5.746, 19.814], [-3.221, 1.407, 20.031], [-8.817, 3.638, 20.154], [-7.047, -0.595, 20.488], [-6.028, -6.597, 23.435], [-11.608, -5.608, 23.838], [-5.51, 2.477, 23.119], [-3.17, -1.225, 23.276], [-10.249, 0.407, 23.18], [-8.053, -3.471, 23.57]]}, "structure_relaxed_in_r2scan": {"lattice_angstrom": [[-8.029, 5.667, 0.0], [-4.015, -11.333, 0.0], [1.724, -7.105, 41.085]], "species": ["As", "As", "As", "As", "As", "Sr", "Sr", "Sr", "Ga", "Sr", "Ga", "As", "Ga", "As", "Sr", "Sr", "Al", "Al", "Al", "Al", "As", "As", "As", "As", "Al", "As", "As", "As", "As", "As", "Ga", "Ga", "Ga", "Ga", "Ga", "Al", "Al", "Al", "Al", "Al", "As", "As", "As", "As", "As", "Ga", "As", "Ga", "As", "Ga", "As", "Ga", "As", "Ga", "As", "Al", "Al", "Al", "Al", "Al", "As", "As", "As", "As", "As", "Ga", "As", "Ga", "As", "Ga", "As", "Ga", "As", "Ga", "As", "Al", "Al", "Al", "Al", "Al", "As", "As", "As", "As", "As", "Ga", "As", "Ga", "As", "Ga", "As", "Ga", "As", "Ga", "As", "Al", "Al", "Al", "Al", "Al", "As", "As", "As", "As", "As", "Ga", "As", "Ga", "As", "Ga", "As", "Ga", "As", "Ga", "As", "As", "As", "As", "As", "As", "Al", "Al", "Al", "Al", "Al", "Ga", "Ga", "Ga", "Ga", "Ga", "As", "As", "As", "As", "As", "Al", "Al", "Al", "As", "As", "As", "Al", "As", "Al", "Sr", "As", "Sr", "Sr", "Sr", "Sr", "Sr", "Ga", "As", "As", "As", "As", "Ga", "Sr", "Sr", "Sr", "Sr", "Sr", "Sr", "As", "Sr", "Sr", "Sr", "Sr", "Sr", "Sr", "Sr", "Sr", "Sr", "Sr", "Sr", "Sr"], "cartesian_positions_angstrom": [[-7.976, -2.501, -18.121], [-6.194, -6.907, -17.934], [-6.582, 3.359, -17.269], [-2.415, -4.962, -16.147], [-2.261, 0.419, -15.787], [-4.94, -0.892, -14.802], [-8.778, -2.193, -15.042], [-6.441, -7.546, -14.96], [-6.485, 1.925, -14.949], [-7.311, 5.392, -14.835], [-8.936, 1.784, -14.406], [-6.113, -3.971, -14.232], [-8.406, -5.079, -13.879], [-3.836, -8.482, -13.454], [-3.506, -5.349, -13.173], [-2.076, 0.647, -12.802], [-5.887, 2.877, -12.427], [-9.694, -3.346, -12.221], [-1.776, -2.856, -12.078], [-6.129, -2.814, -12.059], [-8.106, -1.331, -12.188], [-7.796, -6.999, -12.153], [-3.957, -1.539, -12.003], [-7.9, 4.339, -12.006], [-5.28, -7.743, -11.498], [-6.019, 1.469, -10.255], [-2.1, -4.385, -10.122], [-6.062, -4.203, -10.021], [-1.917, 1.556, -9.988], [-10.002, -4.276, -9.991], [-8.036, -0.021, -10.132], [-4.044, 0.012, -10.052], [-8.001, -5.697, -10.022], [-4.226, -5.852, -10.043], [-7.979, 5.661, -9.95], [-2.044, -2.9, -8.096], [-6.02, 2.782, -8.111], [-6.02, -2.8, -8.023], [-9.985, -2.815, -8.025], [-6.012, -8.459, -7.946], [-3.992, -1.395, -8.038], [-8.039, -7.11, -8.018], [-8.003, -1.374, -8.054], [-8.048, 4.186, -8.013], [-3.99, -7.097, -7.965], [-8.029, -5.667, -6.022], [-6.022, 1.422, -6.022], [-8.029, 0.0, -6.022], [-10.037, -4.245, -6.022], [-4.015, -5.667, -6.022], [-6.022, -9.911, -6.022], [-4.015, 0.0, -6.022], [-6.022, -4.245, -6.022], [0.0, 0.0, -6.022], [-2.007, -4.245, -6.022], [-6.022, 2.833, -4.015], [-10.037, -2.833, -4.015], [-6.022, -8.5, -4.015], [-6.022, -2.833, -4.015], [-2.007, -2.833, -4.015], [-8.029, -7.089, -4.015], [-8.029, -1.422, -4.015], [-4.015, -7.089, -4.015], [-4.015, -1.422, -4.015], [-8.029, 4.245, -4.015], [-8.029, -5.667, -2.007], [-6.022, 1.422, -2.007], [-8.029, 0.0, -2.007], [-10.037, -4.245, -2.007], [-4.015, -5.667, -2.007], [-6.022, -9.911, -2.007], [-4.015, 0.0, -2.007], [-6.022, -4.245, -2.007], [0.0, 0.0, -2.007], [-2.007, -4.245, -2.007], [-6.022, 2.833, 0.0], [-10.037, -2.833, 0.0], [-6.022, -8.5, 0.0], [-6.022, -2.833, 0.0], [-2.007, -2.833, 0.0], [-8.029, -7.089, 0.0], [-8.029, -1.422, 0.0], [-4.015, -7.089, 0.0], [-4.015, -1.422, 0.0], [-8.029, 4.245, 0.0], [-8.029, -5.667, 2.007], [-6.022, 1.422, 2.007], [-8.029, 0.0, 2.007], [-10.037, -4.245, 2.007], [-4.015, -5.667, 2.007], [-6.022, -9.911, 2.007], [-4.015, 0.0, 2.007], [-6.022, -4.245, 2.007], [0.0, 0.0, 2.007], [-2.007, -4.245, 2.007], [-6.022, 2.833, 4.015], [-10.037, -2.833, 4.015], [-6.022, -8.5, 4.015], [-6.022, -2.833, 4.015], [-2.007, -2.833, 4.015], [-8.029, -7.089, 4.015], [-8.029, -1.422, 4.015], [-4.015, -7.089, 4.015], [-4.015, -1.422, 4.015], [-8.029, 4.245, 4.015], [-8.029, -5.667, 6.022], [-6.022, 1.422, 6.022], [-8.029, 0.0, 6.022], [-10.037, -4.245, 6.022], [-4.015, -5.667, 6.022], [-6.022, -9.911, 6.022], [-4.015, 0.0, 6.022], [-6.022, -4.245, 6.022], [0.0, 0.0, 6.022], [-2.007, -4.245, 6.022], [-8.046, -1.436, 7.954], [-8.044, -7.127, 8.007], [-4.044, -7.091, 8.02], [-8.014, 4.272, 8.033], [-3.988, -1.383, 8.078], [-6.004, -2.775, 7.966], [-10.046, -2.845, 8.025], [-1.983, -2.816, 8.051], [-6.041, -8.543, 8.095], [-6.052, 2.798, 8.062], [-3.981, -5.552, 9.922], [-8.002, -5.669, 9.953], [-8.047, -0.268, 10.11], [-8.093, 5.603, 10.101], [-4.084, -0.022, 10.173], [-6.085, -4.134, 10.007], [-2.026, 1.414, 10.196], [-1.935, -4.245, 10.079], [-10.018, -4.23, 10.097], [-6.099, 1.391, 10.082], [-9.544, -2.137, 11.43], [-6.588, -2.073, 11.439], [-5.763, -8.401, 12.171], [-3.803, -6.94, 11.928], [-7.882, -6.982, 12.029], [-8.088, 4.211, 12.108], [-2.098, -2.984, 12.207], [-4.304, -1.46, 12.222], [-6.067, 2.682, 12.216], [-5.514, -4.654, 13.097], [-8.112, -2.686, 13.428], [-10.096, -5.128, 13.28], [-2.143, -0.554, 14.211], [-6.847, 0.104, 14.315], [-8.094, -8.123, 14.677], [-2.745, -7.036, 14.711], [-1.849, -4.006, 14.714], [-5.154, -9.045, 14.678], [-4.375, -4.562, 16.006], [-8.917, 3.271, 16.509], [-8.955, -5.964, 16.667], [-2.967, 1.317, 16.835], [-3.878, -1.733, 17.302], [-9.755, 0.496, 17.687], [-7.402, -3.404, 16.435], [-5.838, -6.974, 17.329], [-11.895, -5.148, 17.082], [-6.06, 2.414, 17.521], [-6.826, -0.601, 17.411], [-4.797, -4.041, 20.68], [-11.705, -2.792, 20.835], [-8.827, -5.657, 19.764], [-3.158, 1.297, 20.049], [-8.736, 3.534, 20.194], [-7.14, -0.702, 20.386], [-6.03, -6.605, 23.503], [-11.64, -5.526, 23.899], [-5.474, 2.61, 22.928], [-3.138, -1.25, 23.351], [-10.146, 0.395, 23.21], [-8.016, -3.444, 23.644]]}}], "notes_on_the_results": {"notes": ["in cell 1 the two interfaces together are rich in the semiconductor's anions, as the search could choose among a face's endings and add atoms; a real contact with fewer to draw on could have another barrier", "in cell 1 none of the contact's atoms is clear of the semiconductor's, so the Fermi level is the reacted layer's, which needn't be a metal", "in its cell the two crystals have mixed, so the interface isn't abrupt: the barrier there is that of the mixed layer found, and not of the contact's own crystal and face, and the interface energy includes the heat of that reaction, as far as this thin cell and short search let it go", "the search could add or remove atoms at the chemical potentials given, as if from a reservoir, and the interface energy includes what that gained; had the two crystals been their only source, with pure elements left over or the alloy's proportions shifted, the same cells would give −1.80 J/m², or less if those elements reacted in turn"]}, "run_times": ["structure search with the learned potential PET-MAD (176 atoms): 849 s on 16 vCPUs (AMD EPYC).", "r²SCAN relaxation in our DFT code (176 atoms): 413 s on 60 vCPUs (Intel Xeon).", "r²SCAN single point in our DFT code (176 atoms): 347 s on 60 vCPUs (AMD EPYC)."]}